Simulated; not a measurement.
{"formula": "CaSiAs2", "space_group": "I-42d", "property": "band gap", "method": {"name": "HSE06, without phonons or spin–orbit coupling, but for the values that name the coupling", "program": "dft", "known_error": "In our tests on 150 semiconductors to which it gave 1 to 4 eV, HSE06 missed the measured gap by 0.3 eV on average, and was up to about 1 eV too narrow in ionic ones."}, "notes": ["HSE06's band edges were sought on its k-mesh, at points where the ground state's bands lie at or near their edges, and where its own levels pointed to a narrower gap. So a place that symmetry doesn't fix is usually taken from those bands, and is only rough.", "Coordinates of k are in the reciprocal axes of the conventional cell."], "structure": {"cell": {"a": 6.816, "c": 8.319}, "sites": [["Ca", "4a", 0, 0, 0], ["Si", "4b", 0, 0, 0.5], ["As", "8d", 0.322, 0.25, 0.125]], "relaxed_in": "r²SCAN", "starting_structure": "a calculated one from the Alexandria database"}, "values": {"band_gap_eV": 1.55, "gap_type": "indirect", "valence_top_at": "Γ", "conduction_bottom_at": "near k = (0.67, 0, 0)", "least_direct_gap_eV": 2.09, "least_direct_gap_at": "Γ", "band_gap_with_spin_orbit_eV": 1.53}, "ground_state": {"method": "r²SCAN", "program": "dft", "energy_above_hull_meV_per_atom": 73, "band_gap_eV": 1.25, "magnetic_order": "none"}, "notes_on_the_results": {"notes": ["The gap with spin–orbit coupling is HSE06's, less the 0.02 eV that the coupling takes from the gap in r²SCAN on this structure."]}, "run_times": {"this_property": ["HSE06 single point with band energies (8 atoms, 5×5×5 k-mesh, bands at 4 k-points): 45 s on 16 vCPUs (AMD EPYC).", "r²SCAN+SOC single point with band energies (8 atoms, 75 k-points, with a search for the band edges over many further k-points): 23 s on 16 vCPUs (AMD EPYC).", "Together these used 18 vCPU-minutes.", "Of these, the runs added for a study of the band edges with spin–orbit coupling (methods run: r²SCAN+SOC) used 6.1 vCPU-minutes.", "A calculation may also rest on runs that weren't added for it."]}}